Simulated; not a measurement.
{"formula": "Ti3P", "space_group": "I-4", "property": "Bader charges", "method": {"name": "r²SCAN, with Bader's analysis of the density", "program": "our DFT code", "known_error": "In our tests on over 100 crystals, our DFT code's and VASP's mean charges of an element differed by 0.01 e in the median, and by about 0.3 e at most, in perchlorates, where our DFT code's match a calculation with all the electrons."}, "notes": ["Sites are numbered by element in the order of the structure's list, and are given only where an element's atoms differ by 0.05 e or more.", "A Bader charge is not an oxidation state: in a salt it's usually smaller, and in an alloy it also counts how the atoms share the space.", "Our own script averages the atoms' charges, and gives any maximum of the density on a bond between two like atoms of a non-metal or metalloid to those atoms.", "Electrons between the atoms, as in an electride, count as an atom's unless the density has a maximum there."], "values": {"mean_charges_e": {"Ti": 0.72, "P": -2.17}, "charges_of_unlike_sites_e": {"Ti1": 0.94, "Ti2": 0.61, "Ti3": 0.62}, "mean_basin_volumes_Å3": {"Ti": 13.3, "P": 21.6}}, "structure": {"cell": {"a": 9.967, "c": 4.946}, "sites": [["Ti", "8g", 0.0285, 0.1388, 0.2277], ["Ti", "8g", 0.0816, 0.6091, 0.0194], ["Ti", "8g", 0.1805, 0.717, 0.4998], ["P", "8g", 0.0409, 0.2079, 0.7226]], "relaxed_in": "r²SCAN", "starting_structure": "a calculated one from the Alexandria database"}, "ground_state": {"method": "r²SCAN", "program": "our DFT code", "energy_above_hull_meV_per_atom": 16, "magnetic_order": "none"}, "notes_on_the_results": {"notes": ["The remaining notes are on the crystal's structure and ground state.", "The crystal lies 16 meV per atom above another structure of this formula, one from the Materials Project in space group P4_2/n."]}, "run_times": {"this_property": ["Our DFT code, r²SCAN single point with Bader charges (16 atoms, 375 k-points): 31 s on 16 vCPUs (AMD EPYC)."]}}